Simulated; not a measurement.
{"formula": "LaAuBi2", "space_group": "I4/mmm", "property": "orbital make-up of the electronic states", "method": {"name": "r²SCAN+rVV10, with Löwdin's projections of the states", "program": "our DFT code", "known_error": "In our tests on 61 crystals, our DFT code and VASP agreed within 0.05 eV on a centre and 1 point on a share nine times in ten, but another choice of orbitals often changes a share by 10 to 60% of itself, and typically moves a centre by 0.1 eV, or by 0.3 for an early metal's d and 0.7 for a metal's p."}, "notes": ["Our DFT code projects the states on free atoms' orbitals, made orthogonal by Löwdin's method, and our own script averages over energy, so counts and shares are approximate.", "A shell's centre is the mean energy of the middle 80% of its filled states, over all its element's atoms, and its marks are the means around their 10% and 90% points. Its count includes its share of the bonds, so a formally empty shell has one too.", "Energies are from the Fermi level, and states are counted down to −12 eV, or −17 for La 5d, Bi 6s and Bi 6p. A shell may have gaps between its marks, so its centre is a mean and needn't be a level. Weight in a distant band can pull a mark far out, and the centre too.", "Densities of states are of both spins, and are converged to about 5%, except beside narrow peaks and in dips. Those at the Fermi level are averaged over about 0.1 eV, so beside a steep edge they take in its tail.", "The rest of the states lies in shells that aren't named, such as most elements' outer s, or in no orbital, as between the atoms. Most metals' empty p shells aren't projected on, so their neighbours' counts and shares take in part of that weight.", "The d shell of La is wide enough to take in part of the neighbours' states, so its weight in the filled states and at the Fermi level can be too high.", "The f shell of La is empty in the free atom, so its count is mixed in from other states, and its weight in the filled states and at the Fermi level depends much on the projection.", "These states are calculated without spin–orbit coupling, which would split Au 5d and Bi 6p."], "caution": "The crystal's structure or ground state is in some doubt; see the notes after the results.", "values": {"filled_shells": {"La 5d": {"electrons_per_atom": 2.2, "centre_eV": null, "lower_mark_eV": null, "upper_mark_eV": -0.5}, "La 4f": {"electrons_per_atom": 0.2, "centre_eV": -1.41, "lower_mark_eV": -5.0, "upper_mark_eV": -0.1}, "Au 5d": {"electrons_per_atom": 9.7, "centre_eV": -4.59, "lower_mark_eV": -5.5, "upper_mark_eV": -3.1}, "Bi 6s": {"electrons_per_atom": 1.7, "centre_eV": -10.97, "lower_mark_eV": -11.9, "upper_mark_eV": -6.7}, "Bi 6p": {"electrons_per_atom": 3.3, "centre_eV": -2.59, "lower_mark_eV": -5.4, "upper_mark_eV": -0.6}}, "states_at_the_fermi_level_per_eV_per_atom": 0.4, "mean_states_per_eV_per_atom_in_ranges_from_the_fermi_level": {"−1.5 to 0 eV": 0.55, "−0.3 to 0 eV": 0.46, "0 to 0.3 eV": 0.29, "0 to 1.5 eV": 0.39}, "shares_at_the_fermi_level_percent": {"Bi 6p": 59, "La 5d": 16, "La 4f": 9, "Au 5d": 4, "Bi 6s": 3, "the rest": 9}, "states_at_the_fermi_level_per_eV_per_atom_of_its_element": {"La 5d": 0.27, "La 4f": 0.14, "Au 5d": 0.065, "Bi 6s": 0.023, "Bi 6p": 0.48}}, "structure": {"cell": {"a": 4.662, "c": 20.361}, "sites": [["La", "4e", 0, 0, 0.1302], ["Au", "4d", 0, 0.5, 0.25], ["Bi", "4c", 0, 0.5, 0], ["Bi", "4e", 0, 0, 0.3393]], "relaxed_in": "r²SCAN+rVV10", "starting_structure": "a calculated one from the Alexandria database"}, "ground_state": {"method": "r²SCAN+rVV10", "program": "our DFT code", "energy_above_hull_meV_per_atom": 66, "magnetic_order": "none"}, "notes_on_the_results": {"notes": ["Part of La 5d lies far down, among the s bands, which pull its lower mark down to −8.5 eV, and can pull its centre too, which comes out at −2.59 eV, so neither is given as a value.", "Within 1.5 eV of the Fermi level the density of states, per eV and atom and averaged over about 0.1 eV, is highest (0.83) at the upper end of that range. Within 1.5 eV of the Fermi level it is lowest (0.18) at +0.70 eV.", "The remaining notes are on the crystal's structure and ground state.", "Another structure of this formula, one from the Materials Project in space group P4/nmm, lies 12 meV per atom below the crystal."]}, "run_times": {"this_property": ["Our DFT code, r²SCAN+rVV10 single point with density of states (8 atoms, 8×8×8 k-mesh, 15×15×15 k-mesh for the density of states): 30 s on 16 vCPUs (AMD EPYC)."]}}